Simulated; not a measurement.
{"formula": "SrNi2Al9", "space_group": "P6/mmm", "property": "surface energy and work function", "of": {"face": "(1 1 -2 0)", "termination": "half a plane of Al, with 2 Al at 0.55 Å and SrNi2Al3 at 1.97 Å beneath it as cut"}, "method": {"name": "r²SCAN on a slab", "program": "dft", "known_error": "In our r²SCAN tests, work functions were 0.2 eV too low on average and up to 0.7 (37 faces of 16 crystals), and five elements' mean surface energies within 21% of measurement; compounds' are untested."}, "notes": ["The slab has no spin, so any moment that Ni would take up at the face is left out.", "The surface stress is rough: in our test on one face of a metal, it went from 0.8 to 1.9 N/m with the mesh and the thickness.", "The cut leaves half of one plane on each side, and a face that ends in a whole plane can have very different values.", "The cut breaks 22.5 Al–Al (2.82 to 2.90 Å), 15.0 Sr–Al (3.50 Å) and 3.8 Ni–Al (2.27 Å) bonds per nm², for the two new faces together.", "The slab is bare and stoichiometric. A learned potential (PET-OMat) chose its cut and starting positions, from which r²SCAN relaxed it. A reconstruction may have been missed, and no other thickness was tried."], "values": {"surface_energy_J_per_m2": 1.24, "work_function_eV": 4.36, "tensile_surface_stress_averaged_over_directions_N_per_m": 1.6, "outer_atoms_move_out_from_slab_middle_A": {"Al": 0.08}}, "structure": {"cell": {"a": 7.873, "c": 3.911}, "sites": [["Sr", "1a", 0, 0, 0], ["Ni", "2c", "1/3", "2/3", 0], ["Al", "3f", 0.5, 0, 0], ["Al", "6m", 0.2128, 0.4256, 0.5]], "relaxed_in": "r²SCAN", "starting_structure": "a calculated one from the Materials Project", "slab": {"atoms": 36, "thickness_A": 11.8, "surface_cell": {"a": 3.91, "b": 13.64, "gamma": 90.0}}}, "ground_state": {"method": "r²SCAN", "program": "dft", "energy_above_hull_meV_per_atom": 0, "magnetic_order": "none"}, "notes_on_the_results": {"notes": ["Another cut of this face gives 1.23 J/m², as the mean of its two sides."]}, "run_times": {"this_property": ["The learned potential PET-OMat, first guess at the structure, which DFT may not use (12 atoms): 8 s on 4 vCPUs (AMD EPYC).", "The learned potential PET-OMat, screening and relaxations of candidate slabs, 3 runs (at most 112 atoms): from 57 s (1 face) to 3.0 min (9 faces) on 16 vCPUs, summing to 5.1 min.", "r²SCAN relaxation in a fixed cell, 5 runs (cell with vacuum): from 32 s (24 atoms, 50 k-points, 5 steps) to 62 s (36 atoms, 30 k-points, 5 steps) on 16 vCPUs (AMD EPYC), summing to 3.8 min.", "r²SCAN single point, 8 runs: from 19 s (12 atoms, 980 k-points) to 60 s (36 atoms, 56 k-points, cell with vacuum) on 16 vCPUs (AMD EPYC), summing to 4.8 min.", "r²SCAN single point (12 atoms, 952 k-points): 42 s on 4 vCPUs (AMD EPYC).", "Together these used 3.7 vCPU-hours.", "These runs were for 5 cuts of its faces together."]}}